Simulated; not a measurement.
{"formula": "CaPd(BO3)2", "space_group": "R-3", "property": "lattice thermal conductivity", "of": {"temperature_K": 300}, "method": {"name": "the phonons' Boltzmann equation with three-phonon, four-phonon and isotope scattering, and wave-like tunnelling between branches, on forces from r²SCAN", "program": "The DFT code, phono3py 4.13 and FourPhonon 1.3, with our own scripts for the force constants", "known_error": "In our test of r²SCAN near 300 K on 44 crystals that are bonded in three dimensions, it lay typically 13% above single crystals' measured values and 50% above polycrystals', and one in ten was off by a factor of 2."}, "notes": ["The conductivity is a mean over directions, for the perfect lattice as it is at 0 K, whether or not that survives to this temperature.", "The force constants were fitted to the forces in 142 randomly displaced supercells, with Born charges found by perturbation theory with r²SCAN.", "The strongest bonds set the cubic forces' share, which says little of a loosely held atom.", "The carriers' medians are weighted by the heat that each mode carries, and that of the free path needn't be the product of the other two. These medians follow whichever modes still carry the heat, so more scattering can raise them.", "The carriers' speed along a direction is only its part that way, and the figures that name no direction are of the mean.", "Branches are counted from the lowest at each wavevector.", "The phonons' mesh has 1,089 wavevectors, and a listed mode's share of the heat is that of all its equivalent wavevectors together. The modes nearest Γ also stand for the longer waves that the mesh misses, so their shares, and those of the lowest frequencies, depend on the mesh.", "Tunnelling between branches is in the conductivity, and is left out of the shares of the heat and of the medians.", "The grains' walls are taken to scatter every phonon. The values by axis within one grain include tunnelling.", "The crystal is taken as perfectly ordered, and any mixing of its elements on one kind of site, as in a solid solution, would usually lower the conductivity, and greatly if their masses differ widely.", "Wavevectors q are in the reciprocal axes of the conventional cell.", "The remaining notes are on the crystal's structure and ground state.", "In our tests on compounds of Rh, Ir, Pd, Pt or Au with oxygen or a halogen, the gap in r²SCAN was typically 30 to 50% narrower than HSE06's, which may itself be too wide."], "values": {"conductivity_W_per_m_K": 14, "conductivity_by_axis_W_per_m_K": {"a": 17, "b": 17, "c": 8.2}, "isotopically_pure_conductivity_W_per_m_K": 15, "conductivity_in_100_nm_grains_W_per_m_K": 8.7, "conductivity_by_axis_within_one_100_nm_grain_W_per_m_K": {"a": 11, "b": 11, "c": 4.6}, "frequency_below_which_heat_is_carried_in_100_nm_grains_cm-1": {"50%": 114, "90%": 235}, "percent_of_heat_by_the_lowest_three_branches_in_100_nm_grains": 76, "lattice_thermal_diffusivity_mm2_per_s": 5.8, "isochoric_heat_capacity_MJ_per_m3_K": 2.45, "heat_carriers": {"median_free_path_nm": 53, "median_speed_km_per_s": 3.7, "median_lifetime_ps": 12, "percent_of_heat_capacity_that_carries_half_the_heat": 1.3}, "heat_carriers_along_the_best_direction": {"median_speed_km_per_s": 3.2, "median_lifetime_ps": 12, "percent_of_heat_capacity_that_carries_half_the_heat": 0.86}, "heat_carriers_along_the_worst_direction": {"median_speed_km_per_s": 2.5, "median_lifetime_ps": 17, "percent_of_heat_capacity_that_carries_half_the_heat": 0.43}, "frequency_below_which_heat_is_carried_cm-1": {"50%": 94, "90%": 196}, "percent_of_heat_by_frequency_cm-1": {"0 to 50": 18, "50 to 100": 37, "100 to 150": 27, "150 to 200": 9, "200 to 250": 4, "250 to 300": 2, "over 300": 3}, "percent_of_heat_by_branch": {"1": 21, "2": 33, "3": 31, "4": 3, "5": 2, "6": 2, "7 to 30": 8}, "modes_that_carry_the_most_heat": [{"branch": 3, "at": "q = (1/11, 0, 0)", "equivalent_wavevectors": 6, "frequency_cm-1": 60, "speed_km_per_s": 8.1, "lifetime_ps": 37, "percent_of_heat": 6.7}, {"branch": 2, "at": "q = (1/11, 0, 0)", "equivalent_wavevectors": 6, "frequency_cm-1": 35, "speed_km_per_s": 5.0, "lifetime_ps": 51, "percent_of_heat": 3.6}, {"branch": 2, "at": "q = (1/11, 0, 1/3)", "equivalent_wavevectors": 6, "frequency_cm-1": 36, "speed_km_per_s": 3.7, "lifetime_ps": 82, "percent_of_heat": 2.7}, {"branch": 3, "at": "q = (0, 0, 1/3)", "equivalent_wavevectors": 2, "frequency_cm-1": 41, "speed_km_per_s": 5.8, "lifetime_ps": 75, "percent_of_heat": 2.4}, {"branch": 1, "at": "q = (0, 1/11, 1/3)", "equivalent_wavevectors": 6, "frequency_cm-1": 38, "speed_km_per_s": 3.9, "lifetime_ps": 58, "percent_of_heat": 2.1}, {"branch": 3, "at": "q = (0, 1/11, 1/3)", "equivalent_wavevectors": 6, "frequency_cm-1": 66, "speed_km_per_s": 6.8, "lifetime_ps": 18, "percent_of_heat": 2.0}, {"branch": 1, "at": "q = (1/11, 0, 1/3)", "equivalent_wavevectors": 6, "frequency_cm-1": 33, "speed_km_per_s": 3.7, "lifetime_ps": 56, "percent_of_heat": 1.9}, {"branch": 3, "at": "q = (1/11, 1/11, 0)", "equivalent_wavevectors": 6, "frequency_cm-1": 102, "speed_km_per_s": 7.5, "lifetime_ps": 16, "percent_of_heat": 1.8}], "heat_capacity_weighted_anharmonic_linewidth_percent_of_frequency": 0.99, "cubic_forces_at_classical_thermal_displacements_percent_of_harmonic": 14, "four_phonon_percent_of_heat_carrying_phonons_scattering": 5, "tunnelling_percent_of_conductivity": 2}, "structure": {"cell": {"a": 4.777, "c": 16.016}, "sites": [["Ca", "3a", 0, 0, 0], ["Pd", "3b", 0, 0, 0.5], ["B", "6c", 0, 0, 0.2341], ["O", "18f", 0.0274, 0.2999, 0.2393]], "relaxed_in": "r²SCAN", "starting_structure": "a calculated one from the Open Quantum Materials Database"}, "ground_state": {"method": "r²SCAN", "program": "dft", "energy_above_hull_meV_per_atom": 20, "magnetic_order": "none"}, "notes_on_the_results": {"notes": ["The conductivity would be 5% higher without four-phonon scattering, and 1% lower in the relaxation-time approximation.", "Our own correction for the longest sound waves, which phono3py's mesh samples poorly, gives 11% of the conductivity.", "By the fitted force constants, the lowest optical mode at Γ is 177 cm⁻¹, with 58% of its kinetic energy on Ca and 37% on O; and the lowest mode of the waves that double the cell, at q = (0, 0, 3/2), is 85 cm⁻¹, moving the atoms mostly perpendicular to c, with 49% of its kinetic energy on Pd and 42% on O. A mode can be low because its atoms are heavy, so these shares needn't show which atom is held most loosely.", "A separate calculation of its harmonic spectrum, by frozen waves, found no imaginary mode at its own wavevectors."]}, "run_times": {"this_property": ["Drawing of randomly displaced supercells: 2 s on 4 vCPUs (AMD EPYC).", "r²SCAN single point, 140 runs: from 6 s (30 atoms, 6 k-points) to 21 s (50 atoms, 2×2×2 k-mesh) on 4 vCPUs (AMD EPYC), summing to 32 min.", "r²SCAN single point, 6 runs (50 atoms, 12 k-points): 8 to 10 s each on 16 vCPUs (AMD EPYC), summing to 54 s.", "r²SCAN DFPT permittivity and Born charges with their ground state (10 atoms, 196 k-points, further k-points of its own for the field's response): 10 s on 16 vCPUs (AMD EPYC).", "phono3py and FourPhonon, phonon Boltzmann transport with three-phonon scattering and randomly sampled four-phonon processes, after a fit of force constants to given forces (10 atoms, 1,089 three-phonon q-points): 4.0 min on 16 vCPUs (AMD EPYC).", "Together these used 3.5 vCPU-hours."]}}